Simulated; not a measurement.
{"formula": "Na2WO4", "space_group": "Fd-3m", "property": "the electronic and static permittivities, Born charges and optical vibrations at Γ", "method": {"name": "the dielectric response, starting from the crystal as relaxed in RPBE", "program": "our DFT code", "run_in": "RPBE", "as_run": ["Our DFT code calculated the response to a field and the vibrations at Γ by perturbation theory in RPBE, for the relaxed crystal."], "by_quantity": ["birefringence: RPBE, of the electrons alone, at long wavelengths; in size", "refractive index: RPBE, of the electrons alone, at long wavelengths"], "in_general": "Perturbation theory gives the electronic permittivity and, except in most magnets, the Born charges. Where it can't take the ground state's functional, another stands in. Harmonic vibrations give the ions' part. Against measurements, r²SCAN's electronic permittivity was typically 5% off (HSE06's 2%), at worst 31% high or 66% low, and the top frequency 3%. Across 120 crystals, r²SCAN's static permittivity was typically 4% off below 20, and 21% above. Our DFT code gives the electrons' response and force constants. A repeat uses VASP. Our own scripts take slopes where runs give only forces or Berry phases, impose symmetry and sum rules, find the modes, and apply Gonze and Lee's formulas."}, "notes": ["Our DFT code calculated the response to a field and the vibrations at Γ by perturbation theory in RPBE, for the relaxed crystal."], "values": {"electronic_permittivity": 2.69, "static_permittivity": 7.1, "refractive_index": 1.639, "birefringence": 0, "lowest_optical_vibration_at_Γ_in_cm⁻¹": 80, "highest_vibration_at_Γ_without_the_longitudinal_shift_in_cm⁻¹": 892, "highest_vibration_at_Γ_with_the_longitudinal_shift_in_cm⁻¹": 892}, "structure": {"origin_choice": 2, "cell": {"a": 9.422}, "sites": [["Na", "16c", 0, 0, 0], ["W", "8b", 0.375, 0.375, 0.375], ["O", "32e", 0.2644, 0.2644, 0.2644]], "relaxed_in": "RPBE", "starting_structure": "a measured one from the Crystallography Open Database"}, "notes_on_the_results": {"notes": ["Electronic permittivity ε∞, with the ions held: 2.69. Well below the gap and above the vibrations, the mean gives a refractive index of 1.639.", "Born charges in e, as means over directions: Na +1.27 (principal values +0.79, +1.50 and +1.50), W +3.09, O −1.41 (principal values −2.53, −0.85 and −0.85).", "Static permittivity, with the ions free and the cell held: 7.15. Of the 4.46 that the ions add to the mean, 2.53 comes from the vibration at 139 cm⁻¹ (kinetic energy 84% Na and 14% W), 0.92 from that at 189 cm⁻¹ (98% Na) and 0.57 from that at 283 cm⁻¹ (87% O and 11% W). The polar vibrations' mean frequency, weighted by what each adds and taken over inverse squares, is 164 cm⁻¹.", "Optical vibrations at Γ, without the longitudinal shift, in cm⁻¹: 80 (×3), 104 (×3), 139* (×3), 154 (×3), 164 (×2), 189* (×3), 204 (×3), 258, 283* (×3), 301 (×2), 360 (×3), 364 (×2), 771 (×3), 787* (×3), 887, 892. Those marked * are infrared-active. The lowest one's kinetic energy is 81% W and 19% O, and the highest one's 100% O. With the field that a long polar wave brings, the polar vibrations reach 854 cm⁻¹ at most, so the highest frequency is still the 892 of one that isn't polar."]}, "run_times": {"this_calculation": ["Our DFT code, RPBE DFPT Γ-point phonons, permittivity and Born charges with their ground state (14 atoms, 4×4×4 k-mesh): 61 s on 4 vCPUs (AMD EPYC)."]}}